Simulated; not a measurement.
{"formula": "ZrRu3B", "space_group": "Pm-3m", "property": "orbital make-up of the electronic states", "method": {"name": "r²SCAN, with Löwdin's projections of the states", "program": "our DFT code", "known_error": "In our tests on 61 crystals, our DFT code and VASP agreed within 0.05 eV on a centre and 1 point on a share nine times in ten, but another choice of orbitals often changes a share by 10 to 60% of itself, and typically moves a centre by 0.1 eV, or by 0.3 for an early metal's d and 0.7 for a metal's p."}, "notes": ["Our DFT code projects the states on free atoms' orbitals, made orthogonal by Löwdin's method, and our own script averages over energy, so counts and shares are approximate.", "A shell's centre is the mean energy of the middle 80% of its filled states, over all its element's atoms, and its marks are the means around their 10% and 90% points. Its count includes its share of the bonds, so a formally empty shell has one too.", "Energies are from the Fermi level, and states are counted down to −12 eV, or −17 for Zr 4d and B 2p. A shell may have gaps between its marks, so its centre is a mean and needn't be a level. Weight in a distant band can pull a mark far out, and the centre too.", "Densities of states are of both spins, and are converged to about 5%, except beside narrow peaks and in dips. Those at the Fermi level are averaged over about 0.1 eV, so beside a steep edge they take in its tail.", "The rest of the states lies in shells that aren't named, such as most elements' outer s, or in no orbital, as between the atoms. Most metals' empty p shells aren't projected on, so their neighbours' counts and shares take in part of that weight."], "structure": {"cell": {"a": 4.103}, "sites": [["Zr", "1a", 0, 0, 0], ["Ru", "3c", 0, 0.5, 0.5], ["B", "1b", 0.5, 0.5, 0.5]], "relaxed_in": "r²SCAN", "starting_structure": "a calculated one, made by putting other elements into a structure from the Materials Project or the Crystallography Open Database and relaxing it with the learned potential PET-OMat"}, "values": {"filled_shells": {"Zr 4d": {"electrons_per_atom": 2.7, "centre_eV": -2.27, "lower_mark_eV": -4.3, "upper_mark_eV": -0.6}, "Ru 4d": {"electrons_per_atom": 7.2, "centre_eV": -2.43, "lower_mark_eV": -5.0, "upper_mark_eV": -0.6}, "B 2p": {"electrons_per_atom": 2.4, "centre_eV": -4.21, "lower_mark_eV": -6.2, "upper_mark_eV": -1.2}}, "states_at_the_fermi_level_per_eV_per_atom": 0.42, "mean_states_per_eV_per_atom_in_ranges_from_the_fermi_level": {"−1.5 to 0 eV": 1.14, "−0.3 to 0 eV": 0.52, "0 to 0.3 eV": 0.39, "0 to 1.5 eV": 0.38}, "shares_at_the_fermi_level_percent": {"Ru 4d": 78, "Zr 4d": 6, "B 2p": 6, "the rest": 11}, "states_at_the_fermi_level_per_eV_per_atom_of_its_element": {"Zr 4d": 0.12, "Ru 4d": 0.55, "B 2p": 0.12}}, "ground_state": {"method": "r²SCAN", "program": "our DFT code", "energy_above_hull_meV_per_atom": 8, "magnetic_order": "none"}, "notes_on_the_results": {"notes": ["Within 1.5 eV of the Fermi level the density of states, per eV and atom and averaged over about 0.1 eV, is highest (2.04) at −0.60 eV. It stays above half of that from −1.13 to −0.33 eV. Within 1.5 eV of the Fermi level it is lowest (0.27) at +0.50 eV."]}, "run_times": {"this_property": ["Our DFT code, r²SCAN single point with density of states (5 atoms, 9×9×9 k-mesh, 16×16×16 k-mesh for the density of states): 15 s on 4 vCPUs (AMD EPYC)."]}}